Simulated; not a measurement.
{"formula": "SnSO4", "space_group": "P-1", "property": "Seebeck coefficient against doping and temperature", "of": {"carriers": "electrons"}, "method": {"name": "Boltzmann equation at a constant relaxation time, on r²SCAN's bands with spin–orbit coupling and without rVV10", "program": "The DFT code and BoltzTraP2 26.3.1", "known_error": "In our only tests with gaps over 1 eV in r²SCAN, on three oxides and TiCoSb, whose gaps reach 2.2 eV, it fell short of all 14 measured coefficients, typically by a third."}, "notes": ["BoltzTraP2 interpolated the bands from 421 k-points that symmetry leaves distinct, and misses further points near the edges by about 1 meV.", "Each mass is that of one parabolic band with as many electrons and the same conductivity or Seebeck coefficient.", "The values without an axis are for grains of all orientations side by side. In so low a symmetry the axes are the conductivity's principal ones, which are found anew at each doping and temperature.", "While one sign of carrier conducts, the coefficient depends on how the relaxation time changes with energy, and not on its length. The second set of values has scattering in proportion to the density of states, which in doped crystals missed measurements by more, nearly always falling short, and sometimes had the wrong sign.", "The highest power factor is sought among the dopings of 10¹⁷ to 10²¹ per cm³ that give the coefficient the carriers' own sign, and leave the Fermi level within 0.5 eV of the gap.", "Doping only moves the Fermi level in the static crystal's bands, which is crude at 10²¹ per cm³. Phonon drag and polarons are left out, and whether the crystal can be so doped or so heated isn't calculated.", "The remaining notes are on the crystal's structure and ground state.", "The gap in r²SCAN+rVV10 is typically 20 to 30% too narrow, by our tests."], "structure": {"cell": {"a": 4.79, "b": 4.966, "c": 7.246, "alpha": 96.71, "beta": 100.67, "gamma": 88.03}, "sites": [["Sn", "2i", 0.2298, 0.6949, 0.6991], ["S", "2i", 0.257, 0.8122, 0.191], ["O", "2i", 0.0346, 0.1766, 0.7708], ["O", "2i", 0.2642, 0.6764, 0.9999], ["O", "2i", 0.359, 0.0962, 0.2096], ["O", "2i", 0.4431, 0.6576, 0.3305]], "relaxed_in": "r²SCAN+rVV10", "starting_structure": "a calculated one from the Materials Project"}, "values": {"net_doping_per_cm3": [1e+18, 1e+19, 1e+20, 1e+21], "seebeck_coefficient_microvolt_per_K": {"300 K": [-521, -325, -148, -54], "600 K": [-629, -432, -243, -100], "900 K": [-695, -497, -303, -136]}, "seebeck_coefficient_with_scattering_by_density_of_states_microvolt_per_K": {"300 K": [-459, -264, -89, -24], "600 K": [-553, -356, -168, -45], "900 K": [-615, -417, -225, -71]}, "seebeck_coefficient_by_axis_microvolt_per_K": {"best conducting": {"300 K": [-516, -320, -140, -52], "600 K": [-620, -422, -234, -101], "900 K": [-690, -492, -299, -141]}, "second": {"300 K": [-526, -330, -155, -53], "600 K": [-634, -436, -247, -97], "900 K": [-695, -497, -302, -128]}, "third": {"300 K": [-526, -330, -158, -57], "600 K": [-642, -444, -255, -103], "900 K": [-704, -506, -312, -138]}}, "conductivity_over_relaxation_time_1e18_per_ohm_m_s": {"300 K": [0.037, 0.37, 3.5, 25], "600 K": [0.031, 0.31, 3.0, 24], "900 K": [0.027, 0.27, 2.6, 22]}, "conductivity_over_relaxation_time_by_axis_1e18_per_ohm_m_s": {"best conducting": {"300 K": [0.055, 0.55, 5.0, 32], "600 K": [0.043, 0.43, 4.1, 31], "900 K": [0.036, 0.36, 3.5, 29]}, "second": {"300 K": [0.035, 0.35, 3.4, 26], "600 K": [0.031, 0.31, 3.0, 25], "900 K": [0.027, 0.27, 2.7, 23]}, "third": {"300 K": [0.021, 0.21, 2.0, 17], "600 K": [0.019, 0.19, 1.8, 16], "900 K": [0.017, 0.17, 1.7, 15]}}, "fermi_level_above_the_conduction_band_bottom_eV": {"300 K": [-0.09, -0.03, 0.05, 0.22], "600 K": [-0.25, -0.13, 0.0, 0.2], "900 K": [-0.43, -0.25, -0.06, 0.17]}, "conductivity_mass_in_electron_masses": {"300 K": [0.76, 0.76, 0.81, 1.1], "600 K": [0.91, 0.91, 0.95, 1.2], "900 K": [1.0, 1.1, 1.1, 1.3]}, "seebeck_mass_in_electron_masses": {"300 K": [1.2, 1.2, 1.3, 1.8], "600 K": [1.4, 1.4, 1.5, 1.8], "900 K": [1.6, 1.6, 1.6, 1.8]}, "highest_power_factor_over_relaxation_time_1e10_W_per_m_K2_s": {"300 K": 7.7, "600 K": 24, "900 K": 41}, "doping_at_that_power_factor_per_cm3": {"300 K": 1e+20, "600 K": 7e+20, "900 K": 9e+20}, "seebeck_coefficient_at_that_power_factor_microvolt_per_K": {"300 K": -128, "600 K": -115, "900 K": -145}, "gap_of_these_bands_eV": 3.77}, "ground_state": {"method": "r²SCAN+rVV10", "program": "dft", "energy_above_hull_meV_per_atom": 72, "magnetic_order": "none"}, "notes_on_the_results": {"notes": ["The bands have a gap of 3.77 eV, against a gap of 3.81 eV without spin–orbit coupling.", "Within 0.3 eV of their bottom, the conduction bands have minima at a point near k = (0.01, −0.37, 0.43) (2 valleys), at the zone-boundary point k = (0.5, 0, −0.5) (one valley, 0.10 eV higher) and at the zone-boundary point k = (0, 0.5, −0.5) (one valley, 0.23 eV higher). Here k is in the reciprocal axes of the conventional cell. Valleys with a barrier of under 15 meV between them count as one.", "The remaining notes are on the crystal's structure and ground state.", "The crystal's relaxation began in space group P-1 with 24 atoms in the primitive cell, and ended within 0.03 Å of a smaller cell in that group.", "Another structure of this formula, a measured one (COD 2106908) in space group Pnma, lies 18 meV per atom below the crystal."]}, "run_times": {"this_property": ["r²SCAN single point (12 atoms, 60 k-points): 22 s on 4 vCPUs (Intel Xeon).", "r²SCAN single point (12 atoms, 240 k-points): 9 s on 16 vCPUs (AMD EPYC).", "r²SCAN single point with band energies (12 atoms, 60 k-points, bands at 226 k-points): 9 s on 16 vCPUs (AMD EPYC).", "r²SCAN single point with band energies, 2 runs (12 atoms, 60 k-points): 10 s (bands at 15 k-points) and 13 s (bands at 38 k-points) on 4 vCPUs (AMD EPYC).", "r²SCAN+SOC single point with band energies, 3 runs (12 atoms, 60 k-points): from 25 s (bands at 79 k-points) to 56 s (bands at 244 k-points) on 16 vCPUs (Intel Xeon), summing to 1.9 min.", "BoltzTraP2, band interpolation and Boltzmann transport (12 atoms, 5 bands, 421 irreducible k-points): 6 s on 4 vCPUs (AMD EPYC).", "BoltzTraP2, band interpolation and search for valleys (12 atoms, 5 bands, 421 irreducible k-points): 5 s on 4 vCPUs (AMD EPYC).", "Together these used 39 vCPU-minutes."]}}